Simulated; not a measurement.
{"formula": "Rb4NaNp3O12", "space_group": "Im-3m", "property": "effective masses", "method": {"name": "r²SCAN without spin–orbit coupling or phonons, as the bare bands' conductivity masses, averaged over each edge's carriers at 300 K", "program": "The DFT code and BoltzTraP2 26.3.1"}, "notes": ["The distance to the next band is the least at one k-point, among the states within 0.1 eV of the edge.", "The moments are held in their order, which a real crystal may have lost at 300 K. Another order, even of nearly the same energy, can halve or double a heavy mass.", "Values are capped at 50 mₑ. A heavier mass is only rough, and the interpolation's noise can make it far too light.", "The calculated cell is nearly 4 copies of a smaller one. That folds the bands, so the next band can be the same one, brought from another wavevector.", "In reality an actinide's 5f bands are much changed by spin–orbit coupling and by correlation, which are left out, so the figures for any edge that is made of them are only a rough guide.", "The remaining notes are on the crystal's structure and ground state.", "A partly filled 5f shell has several states in r²SCAN, and a calculation can end in one that is up to 0.1 eV per atom above the lowest, with another gap and another ranking of the magnetic orders.", "The ground state's moments on neptunium are the spins alone, without the orbital moments that spin–orbit coupling brings. The real moments on neptunium, and their order, may be quite different, or they may vanish.", "r²SCAN puts the filled 5f levels of neptunium too high and the empty ones too low, so the real gap may be much wider than r²SCAN's, as it was by 1.5 to 2 eV in our tests of three dioxides.", "With spin–orbit coupling a gap in r²SCAN is usually too narrow, so it needn't be nearer the real one than the gap without.", "r²SCAN can choose the wrong magnetic order, or give one to a crystal that really has none."], "caution": "Some of these results are doubtful; see the notes after them.", "values": {"electron_mass_mₑ": "over 50", "electron_density_of_states_mass_mₑ": 24, "effective_density_of_conduction_states_at_300_K_per_cm3": 2.9e+21, "distance_to_the_next_conduction_band_of_its_spin_eV": 0.47, "hole_mass_mₑ": "over 50", "hole_density_of_states_mass_mₑ": 26, "effective_density_of_valence_states_at_300_K_per_cm3": 3.3e+21, "distance_to_the_next_valence_band_of_its_spin_eV": 0.66}, "structure": {"cell": {"a": 8.658}, "sites": [["Rb", "8c", 0.25, 0.25, 0.25], ["Na", "2a", 0, 0, 0], ["Np", "6b", 0, 0.5, 0.5], ["O", "12d", 0.25, 0, 0.5], ["O", "12e", 0.2844, 0, 0]], "relaxed_in": "r²SCAN", "starting_structure": "a calculated one from the Alexandria database"}, "ground_state": {"method": "r²SCAN", "program": "dft", "energy_above_hull_meV_per_atom": 0, "magnetic_order": "antiferromagnetic"}, "notes_on_the_results": {"notes": ["Electrons: 210 mₑ in all directions. Their density-of-states mass, with all bands and valleys, is 23.8 mₑ. At the edge's own wavevector, the next band of its spin lies 0.61 eV higher. Among the states within 0.1 eV of the edge, that vertical distance falls to about 0.47 eV.", "Holes: 280 mₑ in all directions. Their density-of-states mass, with all bands and valleys, is 25.9 mₑ. At the edge's own wavevector, the next band of its spin lies 0.69 eV lower. Among the states within 0.1 eV of the edge, that vertical distance falls to about 0.66 eV.", "The gap of these bands, 0.54 eV, is well under HSE06's, 2.91, so their edges may be other states than the real ones, or have other shapes.", "The remaining notes are on the crystal's structure and ground state.", "A distortion to a lower symmetry shifts atoms by up to 0.07 Å, which is averaged out in the structure that is given."], "on_the_method": {"known_error": "We have no test on magnets or on bands as narrow as its electrons' and holes', whose masses depend strongly on the functional, and whose real carriers often hop as small polarons."}}, "run_times": {"this_property": ["r²SCAN single point with band energies, 4 runs (20 atoms, 108 k-points, spin-polarised): from 23 s (bands at 38 k-points) to 2.5 min (bands at 320 k-points) on 16 vCPUs, summing to 5.7 min.", "BoltzTraP2, band interpolation and Boltzmann transport (20 atoms, 4 bands, 38 irreducible k-points): 3 s on 4 vCPUs (Intel Xeon).", "Together these used 92 vCPU-minutes."]}}